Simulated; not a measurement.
{"formula": "Cu3N", "space_group": "Pm-3m", "property": "relaxed structure and ground state", "method": {"name": "MS2", "program": "VASP 6.6.1", "in_general": "The crystal is relaxed with density functional theory in VASP, a plane-wave PAW code, using MS2, a meta-GGA functional, with spin. DFT starts from a learned potential's guess (PET-MAD or PET-OMat) where that lies near the starting structure, and from the starting structure too where the guess goes far. A few collinear magnetic orders are tried wherever a moment survives, and the relaxation keeps the starting symmetry unless such an order lowers it. All this is at 0 K, for perfectly ordered crystals, without zero-point energy, spin–orbit coupling, a Hubbard U or long-range dispersion forces. VASP gives the energies, forces and stresses, and our own optimiser moves the atoms and the cell, with the stress corrected for the finite cutoff. In our tests, runs on one structure settled in states up to 0.17 eV per atom apart, and volumes were up to 8% too small."}, "structure": {"cell": {"a": 3.775}, "sites": [["Cu", "3c", 0, 0.5, 0.5], ["N", "1b", 0.5, 0.5, 0.5]], "relaxed_in": "MS2", "starting_structure": "a measured one from the Crystallography Open Database", "before_relaxation": {"space_group": "Pm-3m", "cell": {"a": 3.814}, "sites": [["Cu", "3c", 0, 0.5, 0.5], ["N", "1b", 0.5, 0.5, 0.5]]}}, "values": {"volume_Å3_per_atom": 13.45, "density_g_per_cm3": 6.32, "formation_energy_eV_per_atom": 0.378, "band_gap_eV": 0.1, "least_direct_gap_eV": 0.66, "magnetic_order": "none"}, "measured": ["Measured at an unlisted temperature: a = 3.814 Å (Zachwieja and Jacobs, Journal of the Less-Common Metals 161, 175, 1990; COD 1536894). The relaxed volume is 3.0% smaller."], "notes_on_the_results": {"notes": ["Relaxed Cu₃N: space group Pm-3m, 4 atoms in the primitive cell, 13.45 Å³ per atom, 6.32 g/cm³", "Neighbours: Cu has 2 N at 1.89 Å (180° apart) and 8 Cu at 2.67 Å. N has 6 Cu at 1.89 Å [NCu₆ octahedron].", "Formation energy: 0.378 eV per atom, from fcc Cu (space group Fm-3m) and N₂ molecules.", "Magnetism: no moments survive from a start with parallel spins.", "Band gap (MS2): 0.10 eV, indirect, from R to M. The least direct gap is 0.66 eV, at a point near k = (0.5, 0.5, 0.29). Here k is in the reciprocal axes of the conventional cell."]}, "run_times": {"this_calculation": ["VASP, MS2 single point, 2 runs (4 atoms): 55 s (5×5×5 k-mesh, spin-polarised, light settings) and 66 s (500 k-points) on 4 vCPUs (Intel Xeon).", "The learned potential PET-OMat, finite-difference Hessian to precondition DFT's relaxation (4 atoms): 7 s on 4 vCPUs (Intel Xeon).", "VASP, MS2 relaxation (4 atoms, 5×5×5 k-mesh, 3 steps): 1.7 min on 4 vCPUs (Intel Xeon).", "VASP, MS2 single point with band energies (4 atoms, 500 k-points, bands at 105 k-points): 2.4 min on 4 vCPUs (AMD EPYC).", "Together these used 25 vCPU-minutes."]}}